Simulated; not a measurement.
{"reaction": "WF5(OtBu) → WF5 + OtBu", "what": "Loss of OtBu from (tert-butoxo)pentafluorotungsten as a radical, in the gas", "ligands": {"OtBu": "tert-butoxo"}, "about": "Each species is calculated as one uncharged molecule in vacuum, in its lowest form found, whatever its form in a real solid, liquid or vapour. Molecules are chosen to fill series, and some have never been made.", "series": ["Loss of X from WF5X as a radical, in the gas", "Loss of OtBu from W(OtBu)Z5 as a radical, in the gas"], "method": {"program": "The DFT code, in Gaussian basis sets, with all electrons and scalar relativity (X2C).", "structures": "Shapes, conformers and spins were searched with the learned potential OrbMol-v2. The lowest few of each spin were then relaxed in PBE0-D3(BJ), which also gave the harmonic vibrations. That used x2c-TZVPPall on C and H, and the energies' basis on other atoms.", "energies": "Single points on those structures, each with a search for lower electronic states, in x2c-TZVPPall (quadruple zeta from K on) with added diffuse functions, and with no counterpoise correction. Open shells are unrestricted, and so is a singlet where that lowers it. Each species has the spin that is lowest in ωB97M-V, which is the main method. ωB97M(2) is a double hybrid. Its second-order term can fail badly for a partly filled d shell, above all in the first row.", "CCSD(T)": "On restricted Hartree–Fock orbitals, in x2c-TZVPPall, plus MP2's change on going to x2c-QZVPPall with added diffuse functions. Hf to Hg instead have cc-pwCVTZ-PP and cc-pwCVQZ-PP, with core potentials. The valence is correlated, with any shells just under it, and the rest is frozen. It isn't extrapolated to a complete basis.", "thermal_terms": "An ideal gas at 1 bar, of rigid rotors with PBE0-D3(BJ)'s unscaled harmonic vibrations. The entropy of modes under about 100 cm⁻¹ is damped by Grimme's formula. Only one conformer counts, so entropies and free energies of floppy molecules are rough. All the methods share these terms, and the spin–orbit shift.", "charges_and_bond_orders": "Intrinsic charges and spin populations come from the DFT code's own form of intrinsic atomic orbitals, and bond orders are Wiberg–Mayer indices in similar orbitals.", "spin_orbit_coupling": "Its shift is that of self-consistent two-component PBE0, in a triple-zeta basis with spin–orbit core potentials on heavy atoms. A light degenerate radical has its first-order lowering instead, and a free F, Cl or Br atom has its hydride's shift plus that lowering (an atom's from the DFT code's built-in PBE atom)."}, "check_against_measurements": "This reaction counts as unchecked, as the check had too few cases like it. On 30 measured transition metals' bond enthalpies (nearly all to F, Cl or methyl, and none of them to Zr or Hf), ωB97M-V is off by a mean of 18 kJ/mol (4.8%), and passes the marks that were set beforehand.", "check_of_the_search": "Of 139 random reactions that were searched again, with 2.5 times the effort and other random starts, 0 of 263 species and 2 of 32 saddles came out over 4 kJ/mol lower. The largest fall in a barrier was 41 kJ/mol (13%). The reaction enthalpies moved by a mean of 0.1 kJ/mol (0.04%). That leaves out 1 whose repeat hadn't ended.", "doubts": ["Some of these results are doubtful; see the notes after them."], "products_less_reactants": {"enthalpy_at_298_K_kJ_per_mol": {"ωB97M-V": 379.0, "PBE0-D3(BJ)": 385.4, "r²SCAN-D4": 410.5, "ωB97M(2)": 405.9, "CCSD(T)": 412.2}, "agreement": "The 5 values agree on its sign. They span 33 kJ/mol, or 9% of ωB97M-V's.", "its_parts_kJ_per_mol": {"ωB97M-V electronic energy": 399.0, "spin–orbit shift": -8.8, "PBE0-D3(BJ) zero-point energy": -13.8, "heating to 298 K": 2.6}, "PBE0-D3(BJ)_entropy_at_298_K_J_per_mol_K": 195, "ωB97M-V_Gibbs_energy_at_1_bar_kJ_per_mol": {"298 K": 321, "500 K": 280, "700 K": 239}, "D3(BJ)_dispersion's_part_of_PBE0's_value_kJ_per_mol": 15.2}, "the_broken_bond_in_PBE0-D3(BJ)": {"ligand": "OtBu", "distances_Å": {"W–O": 1.795}, "bond_order": 1.18, "relaxed_force_constant_N_per_m": 593, "ligand's_intrinsic_charge_e": -0.1, "ligand's_Bader_charge_e": -0.35, "electronic_energy_to_part_the_unrelaxed_fragments_kJ_per_mol": 520, "their_relaxation_afterwards_kJ_per_mol": {"the rest": -106, "the ligand": -8}}, "ceilings_on_the_rate": {"method": "A rough ceiling, as no path was searched: the equilibrium constant, times the rate at which the two products would rejoin if every collision of hard spheres 5 Å across did so, and at most kT/h. A barrier to rejoining, a change of spin or the need to line up makes the real rate lower, perhaps by powers of ten. It's the forward rate alone, in the high-pressure limit, so a small molecule at a reactor's pressure can be far slower, and a surface far faster. The rates aren't checked against measurements, and an error of 10 kJ/mol changes one 8-fold at 300 °C. The methods share their entropies, whose error can be tenfold too, and isn't in the spread.", "200 °C": {"log10_of_the_rate_per_s": {"ωB97M-V": -21.8, "PBE0-D3(BJ)": -22.5, "r²SCAN-D4": -25.3, "ωB97M(2)": -24.8, "CCSD(T)": -25.5}, "spread_across_methods_in_powers_of_ten": 3.7, "in_ωB97M-V": {"set_by": "the products' parting", "ΔH_kJ_per_mol": 378, "log10_of_the_prefactor_of_exp(−ΔH/RT)_per_s": 19.9}}, "300 °C": {"log10_of_the_rate_per_s": {"ωB97M-V": -14.5, "PBE0-D3(BJ)": -15.1, "r²SCAN-D4": -17.4, "ωB97M(2)": -17.0, "CCSD(T)": -17.5}, "spread_across_methods_in_powers_of_ten": 3.0, "in_ωB97M-V": {"set_by": "the products' parting", "ΔH_kJ_per_mol": 377, "log10_of_the_prefactor_of_exp(−ΔH/RT)_per_s": 19.8}}, "400 °C": {"log10_of_the_rate_per_s": {"ωB97M-V": -9.4, "PBE0-D3(BJ)": -9.9, "r²SCAN-D4": -11.8, "ωB97M(2)": -11.5, "CCSD(T)": -12.0}, "spread_across_methods_in_powers_of_ten": 2.6, "in_ωB97M-V": {"set_by": "the products' parting", "ΔH_kJ_per_mol": 376, "log10_of_the_prefactor_of_exp(−ΔH/RT)_per_s": 19.8}}}, "species": [{"species": "WF5(OtBu)", "name": "(tert-butoxo)pentafluorotungsten", "formula": "C4H9F5OW", "spin": "singlet", "starts_relaxed": {"by the learned potential": 32, "by DFT, until clearly higher": 3}, "in_PBE0-D3(BJ)": {"bonds_to_the_centre": [{"ligand": "F", "count": 5, "distances_Å": {"W–F": 1.848}, "bond_order": 0.77, "relaxed_force_constant_N_per_m": 458, "ligand's_intrinsic_charge_e": -0.45}, {"ligand": "OtBu", "count": 1, "distances_Å": {"W–O": 1.795}, "bond_order": 1.18, "relaxed_force_constant_N_per_m": 593, "ligand's_intrinsic_charge_e": -0.1}], "angles_degrees": {"F–W–F": [87, 88, 89, 90, 175], "F–W–O": [91, 92, 93, 94, 177]}, "centre's_charge_e": {"intrinsic": 2.37, "Bader": 3.49}, "dipole_moment_D": 6.0, "highest_filled_level_eV": -9.86, "orbital_gap_eV": 6.46, "zero_point_energy_kJ_per_mol": 362.9, "entropy_at_298_K_J_per_mol_K": 501, "strongest_harmonic_infrared_bands_[cm⁻¹,km/mol]": [[659, 115], [680, 496], [728, 202], [1091, 450], [1199, 138]], "atoms_Å": "W 0.000 0.000 0.000; F -1.634 0.779 -0.375; F 0.659 1.647 0.533; F -0.561 -0.229 1.750; F 1.583 -0.815 0.516; F -0.724 -1.657 -0.388; C 1.905 1.869 -2.804; C 1.366 0.452 -2.874; C 2.477 -0.581 -2.892; C 0.395 0.267 -4.024; O 0.622 0.235 -1.667; H 2.554 1.993 -1.937; H 1.089 2.589 -2.737; H 2.483 2.081 -3.704; H 2.064 -1.590 -2.894; H 3.080 -0.449 -3.791; H 3.122 -0.469 -2.020; H 0.917 0.421 -4.969; H -0.021 -0.741 -4.018; H -0.422 0.986 -3.958"}}, {"species": "WF5", "name": "tungsten pentafluoride", "formula": "F5W", "spin": "doublet", "⟨S²⟩_in_ωB97M-V": 0.752, "starts_relaxed": {"by the learned potential": 16, "by DFT, until clearly higher": 5}, "in_PBE0-D3(BJ)": {"bonds_to_the_centre": [{"ligand": "F", "count": 2, "distances_Å": {"W–F": 1.826}, "bond_order": 0.88, "relaxed_force_constant_N_per_m": 272, "ligand's_intrinsic_charge_e": -0.42}, {"ligand": "F", "count": 2, "distances_Å": {"W–F": 1.882}, "bond_order": 0.73, "relaxed_force_constant_N_per_m": 450, "ligand's_intrinsic_charge_e": -0.5}, {"ligand": "F", "count": 1, "distances_Å": {"W–F": 1.805}, "bond_order": 0.89, "relaxed_force_constant_N_per_m": 545, "ligand's_intrinsic_charge_e": -0.4}], "angles_degrees": {"F–W–F": [90, 109, 125, 126, 179]}, "centre's_charge_e": {"intrinsic": 2.25, "Bader": 3.08}, "centre's_intrinsic_spin_population": 0.84, "dipole_moment_D": 0.73, "highest_filled_level_eV": -6.92, "orbital_gap_eV": 3.11, "zero_point_energy_kJ_per_mol": 27.9, "entropy_at_298_K_J_per_mol_K": 373, "strongest_harmonic_infrared_bands_[cm⁻¹,km/mol]": [[194, 22], [647, 177], [663, 285], [748, 157], [760, 21]], "atoms_Å": "W 0.000 0.000 0.000; F -0.777 -0.632 -1.526; F -0.736 -1.440 0.963; F 1.660 -0.736 0.181; F 0.746 1.425 -0.978; F -0.762 1.170 1.144"}}, {"species": "OtBu", "name": "tert-butoxyl radical", "formula": "C4H9O", "smiles": "CC(C)(C)[O]", "spin": "doublet", "⟨S²⟩_in_ωB97M-V": 0.754}], "notes_on_the_results": {"doubts": ["ωB97M-V's reaction energy is 33 kJ/mol below CCSD(T)'s 432 (both electronic), so the main value is unsure."]}, "run_times": ["search over shapes, conformers and spins, with the learned potential OrbMol-v2, 3 runs (6 to 20 atoms): 17 to 75 s each on 4 vCPUs (AMD EPYC, Intel Xeon).", "PBE0-D3(BJ) relaxations and vibrations, in the DFT code (20 atoms): 1,270 s on 8 vCPUs (AMD EPYC).", "single points in four functionals, with PBE0's charges and bond orders, in the DFT code (20 atoms): 226 s on 8 vCPUs (AMD EPYC).", "PBE0-D3(BJ) relaxations and vibrations, in the DFT code, 2 runs (6 to 14 atoms): 50 to 1,628 s each on 4 vCPUs (AMD EPYC).", "single points in four functionals, with PBE0's charges and bond orders, in the DFT code, 2 runs (6 to 14 atoms): 85 to 118 s each on 4 vCPUs (AMD EPYC).", "PBE0 single points without and with spin–orbit coupling, in the DFT code (20 atoms): 24 s on 8 vCPUs (AMD EPYC).", "CCSD(T) in a triple-zeta basis, and MP2 in a quadruple-zeta one, in the DFT code (20 atoms): 34 s on one H200.", "PBE0 single points without and with spin–orbit coupling, in the DFT code, 2 runs (6 to 14 atoms): 35 to 50 s each on 4 vCPUs (AMD EPYC).", "CCSD(T) in a triple-zeta basis, and MP2 in a quadruple-zeta one, in the DFT code, 2 runs (6 to 14 atoms): 158 to 285 s each on 16 vCPUs (AMD EPYC).", "PBE0-D3(BJ) single points of the two unrelaxed fragments, in the DFT code (6 atoms): 31 s on 8 vCPUs (AMD EPYC)."]}